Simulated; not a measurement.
{"material": "amorphous SiO₂/largely crystalline HfO₂ with an oxide layer of 50% Li and 50% Mg", "family": "dipole layers between amorphous silica and largely crystalline hafnia", "design": {"dopant": "Li", "codopant": "Mg", "share": 50}, "added_cations_1e14_per_cm2": {"Li": 3.63, "Mg": 3.63}, "method": "Learned potentials made this structure. NEP89 quenched the two films, and PET-MAD relaxed them, and then, with every mass set to 25 u, melted the middle of the stack at 5000 K, held it at 3200 K for 4.5 ps, cooled it to 1400 K in 9 ps and then to 100 K, and relaxed it. r²SCAN at 500 eV (PAW, Γ point, dipole correction) then relaxed it for up to 12 steps, towards 0.12 eV/Å. Atoms tagged 0 stayed where the potentials put them, and those tagged 2 moved as one body. The undoped stacks' and crystalline oxides' values were calculated beforehand in the DFT code, with the same PAW files. A threshold shift is the vacuum step of a blank, which is the same stack with a layer of HfO₂, less this stack's.", "check_against_measurements": "This method missed its check: for six elements, differences between mean shifts were 0.32 V off, where 0.25 was allowed and predicting no change gives 0.44. That supports a large change's direction, and not its size. The other quantities are unchecked. No measured shift was compared for Li.", "limits": "There is no silicon channel, gate metal or fixed charge, and the layer was put at the interface by hand. The potentials have no explicit long-range electrostatics. PET-MAD's energies favour large dipoles more than r²SCAN's do, so it probably exaggerates differences between layers. The slab's free faces can set its gap. The melt's height is fixed by an assumed volume for each oxide, which the added thickness mostly repeats.", "note": "This is one small glass. Its step scatters from glass to glass by 0.6 to 1.2 V, depending on the layer, so only the mean of many is a prediction. A state's shares are as the DFT code divides it among the atoms, and another division would give other shares.", "zero_of_the_shifts": "The blank only adds HfO₂ to HfO₂, which should shift nothing, yet its vacuum step lies 0.26 ± 0.05 V from that of the stack with no layer, for an unknown cause. So the zero of these shifts is unsure by about that much, and those from the blank were mostly more negative than the measured ones.", "threshold_shift_of_all_cells_V": {"mean": -0.678, "standard_error": 0.085, "cells": 128, "mean_from_the_stack_with_no_layer": -0.414}, "r2SCAN": {"vacuum_step_hafnia_less_silica_eV": -1.194, "slab_gap_eV": 3.561, "highest_filled_state_shares": {"O": 0.93, "Si": 0.05, "Hf": 0.0, "Mg": 0.0, "Li": 0.02}, "lowest_empty_state_shares": {"O": 0.53, "Si": 0.03, "Hf": 0.3, "Mg": 0.09, "Li": 0.05}, "threshold_shift_V": -0.158, "largest_force_left_eV_per_angstrom": 0.107, "dopants": {"Li": {"effective_coordination_number": 2.93, "oxygen_bond_angstrom": 1.923, "share_of_its_oxygens_on_Si": 0.73, "share_of_its_oxygens_on_Hf": 0.36}, "Mg": {"effective_coordination_number": 4.08, "oxygen_bond_angstrom": 2.001, "share_of_its_oxygens_on_Si": 0.71, "share_of_its_oxygens_on_Hf": 0.57}}, "Si_O_Si_bridges": 40, "oxygens_on_one_Si": 16, "O_O_bonds": 0}, "structure_from_the_learned_potentials": {"cell_angstrom": [10.5, 10.5, 28.0], "elements": "O O O O Si O O Si O Si O Si O O O O O Si Si O O Si Si Si O Si O O O Si O O O Si Si O O O Si O Si O O Si O Si O O Si O O O O O Si O O O O O O Si O Si Si O O O Si O O Si O O Hf O O O O O Hf O Hf Hf O O O Hf Hf O Hf Hf O O Hf Hf O O O O O O O O O Hf O O Hf Hf O O O O O O O Hf O O O Hf Hf Hf O Hf Hf O O O Hf O O O Hf O O O Hf O Hf O Hf O Mg O O Li Mg Li O Mg O Li Li O Mg O", "tags": "11101010110011101010101001111111010100000111000000000001100111001111000111221212221211212222211111112212122121221211212111211122221221122111212211111111111111", "positions_angstrom": [[10.122, 6.668, 14.391], [7.818, 8.133, 10.021], [9.567, 1.47, 12.148], [5.884, 2.443, 5.754], [2.828, 1.101, 11.803], [0.564, 1.267, 5.669], [6.388, 2.594, 12.443], [8.22, 1.629, 8.554], [9.093, 5.968, 9.437], [3.069, 6.035, 10.368], [4.979, 0.571, 7.519], [3.121, 4.092, 7.937], [9.264, 0.54, 14.593], [0.493, 9.241, 10.017], [3.814, 7.677, 13.23], [8.508, 2.124, 5.514], [1.28, 8.356, 13.477], [9.2, 8.319, 6.131], [1.582, 8.441, 9.262], [8.0, 7.351, 5.525], [5.762, 0.795, 10.265], [5.835, 0.018, 8.772], [9.953, 0.133, 15.989], [1.862, 1.843, 9.031], [3.276, 1.653, 5.885], [4.34, 8.061, 9.173], [8.396, 2.158, 10.047], [3.288, 4.766, 9.406], [10.487, 6.486, 11.82], [10.376, 7.595, 13.035], [9.979, 4.021, 11.173], [1.82, 6.882, 9.85], [7.012, 6.582, 7.802], [9.37, 5.588, 10.982], [3.934, 6.487, 6.424], [3.113, 9.054, 9.436], [9.583, 1.3, 7.751], [5.411, 6.386, 5.729], [4.66, 1.943, 6.704], [0.157, 7.94, 5.482], [6.974, 6.236, 6.201], [2.616, 9.995, 12.085], [2.939, 1.551, 10.22], [9.775, 2.394, 10.857], [1.915, 0.639, 7.94], [9.534, 1.0, 6.147], [1.792, 3.168, 8.069], [2.84, 7.321, 5.565], [8.152, 7.243, 8.762], [7.395, 0.229, 8.366], [2.162, 9.77, 5.679], [4.149, 7.168, 7.865], [7.429, 4.682, 5.883], [3.195, 5.057, 6.649], [1.643, 8.293, 6.062], [4.31, 1.311, 12.419], [4.423, 6.964, 10.395], [9.048, 9.944, 5.88], [7.467, 2.858, 7.796], [8.007, 5.754, 11.817], [2.882, 5.482, 11.912], [5.827, 1.148, 11.873], [4.41, 3.12, 7.793], [1.981, 0.748, 6.294], [3.763, 6.006, 13.236], [0.512, 1.988, 9.931], [5.625, 8.963, 8.975], [1.805, 2.043, 12.622], [7.337, 3.072, 6.188], [9.196, 7.953, 7.734], [1.437, 8.235, 7.659], [2.783, 8.99, 13.352], [5.13, 5.138, 13.314], [0.255, 3.636, 18.893], [2.093, 0.565, 22.09], [0.341, 6.963, 22.514], [5.675, 8.784, 16.494], [2.097, 9.812, 20.506], [0.696, 5.13, 16.356], [5.594, 9.819, 20.502], [9.092, 0.566, 22.088], [5.594, 7.292, 20.703], [5.687, 3.11, 14.602], [5.593, 0.569, 22.087], [7.354, 5.879, 18.669], [9.837, 9.06, 16.382], [5.593, 2.042, 20.697], [9.227, 4.956, 18.409], [7.344, 8.406, 20.986], [7.344, 4.523, 22.459], [5.593, 5.818, 22.091], [0.345, 3.151, 20.988], [3.845, 4.522, 22.463], [5.45, 6.219, 17.064], [7.532, 2.149, 17.052], [1.897, 4.045, 15.202], [8.877, 3.754, 16.712], [4.041, 8.438, 18.794], [2.05, 8.002, 16.373], [3.676, 2.687, 14.838], [0.344, 4.521, 22.459], [9.094, 7.287, 20.693], [7.499, 4.168, 14.287], [7.347, 6.966, 22.513], [9.183, 8.624, 12.648], [7.344, 3.155, 20.985], [2.094, 7.284, 20.7], [9.219, 0.962, 17.17], [3.842, 8.404, 20.99], [0.234, 7.259, 16.466], [7.344, 9.773, 22.461], [0.342, 9.771, 22.457], [3.02, 5.804, 17.837], [2.094, 2.034, 20.698], [7.334, 3.353, 18.787], [4.047, 0.428, 17.328], [3.841, 6.964, 22.518], [7.112, 7.321, 17.286], [9.095, 2.037, 20.698], [8.604, 6.379, 16.345], [3.972, 3.462, 18.872], [3.762, 7.471, 17.136], [3.843, 3.155, 20.988], [2.942, 1.077, 15.913], [7.212, 8.669, 18.742], [2.138, 4.175, 18.398], [2.093, 5.815, 22.092], [5.593, 4.57, 20.504], [3.843, 1.714, 22.514], [3.845, 9.772, 22.463], [5.692, 4.562, 18.35], [7.342, 1.716, 22.512], [9.091, 9.815, 20.503], [0.225, 3.625, 14.196], [5.481, 9.934, 18.36], [9.094, 4.564, 20.502], [0.343, 1.712, 22.517], [10.344, 6.631, 18.329], [9.196, 4.818, 15.041], [2.164, 2.85, 16.827], [9.093, 5.817, 22.086], [3.508, 9.942, 14.549], [0.344, 8.4, 20.985], [2.096, 4.563, 20.507], [6.775, 4.513, 12.405], [2.894, 5.597, 14.539], [6.843, 0.816, 18.289], [8.559, 10.375, 18.732], [5.612, 10.122, 14.681], [9.368, 8.993, 10.502], [6.526, 10.454, 12.789], [8.515, 10.454, 12.939], [1.006, 0.647, 15.637], [7.593, 7.632, 11.723], [1.337, 3.964, 12.046], [6.38, 1.385, 15.33], [0.198, 1.655, 13.707], [5.943, 3.571, 16.571]]}, "structure_after_r2SCAN": {"cell_angstrom": [10.5, 10.5, 28.0], "elements": "O O O O Si O O Si O Si O Si O O O O O Si Si O O Si Si Si O Si O O O Si O O O Si Si O O O Si O Si O O Si O Si O O Si O O O O O Si O O O O O O Si O Si Si O O O Si O O Si O O Hf O O O O O Hf O Hf Hf O O O Hf Hf O Hf Hf O O Hf Hf O O O O O O O O O Hf O O Hf Hf O O O O O O O Hf O O O Hf Hf Hf O Hf Hf O O O Hf O O O Hf O O O Hf O Hf O Hf O Mg O O Li Mg Li O Mg O Li Li O Mg O", "tags": "11101010110011101010101001111111010100000111000000000001100111001111000111221212221211212222211111112212122121221211212111211122221221122111212211111111111111", "positions_angstrom": [[10.044, 6.712, 14.287], [7.813, 8.125, 10.02], [9.524, 1.476, 12.098], [5.884, 2.443, 5.754], [2.784, 1.147, 11.795], [0.564, 1.267, 5.669], [6.313, 2.647, 12.272], [8.22, 1.629, 8.554], [9.059, 5.945, 9.409], [3.034, 6.048, 10.339], [4.979, 0.571, 7.519], [3.121, 4.092, 7.937], [9.053, 0.574, 14.496], [0.494, 9.259, 10.013], [3.754, 7.754, 13.12], [8.508, 2.124, 5.514], [1.207, 8.407, 13.349], [9.2, 8.319, 6.131], [1.579, 8.462, 9.252], [8.0, 7.351, 5.525], [5.686, 0.822, 10.216], [5.835, 0.018, 8.772], [9.718, 0.198, 15.907], [1.862, 1.843, 9.031], [3.276, 1.653, 5.885], [4.339, 8.066, 9.168], [8.377, 2.19, 10.029], [3.273, 4.762, 9.408], [10.478, 6.521, 11.735], [10.323, 7.631, 12.935], [9.988, 4.03, 11.118], [1.799, 6.894, 9.809], [7.012, 6.582, 7.802], [9.37, 5.59, 10.95], [3.934, 6.487, 6.424], [3.114, 9.058, 9.428], [9.583, 1.3, 7.751], [5.411, 6.386, 5.729], [4.66, 1.943, 6.704], [0.157, 7.94, 5.482], [6.974, 6.236, 6.201], [2.591, 10.036, 11.969], [2.938, 1.632, 10.227], [9.762, 2.403, 10.824], [1.915, 0.639, 7.94], [9.534, 1.0, 6.147], [1.792, 3.168, 8.069], [2.84, 7.321, 5.565], [8.152, 7.243, 8.762], [7.395, 0.229, 8.366], [2.162, 9.77, 5.679], [4.149, 7.168, 7.865], [7.429, 4.682, 5.883], [3.195, 5.057, 6.649], [1.643, 8.293, 6.062], [4.264, 1.364, 12.437], [4.402, 6.957, 10.385], [9.048, 9.944, 5.88], [7.467, 2.858, 7.796], [8.039, 5.754, 11.842], [2.781, 5.52, 11.881], [5.76, 1.184, 11.806], [4.41, 3.12, 7.793], [1.981, 0.748, 6.294], [3.698, 6.092, 13.159], [0.504, 1.976, 9.92], [5.63, 8.962, 8.98], [1.726, 2.046, 12.62], [7.337, 3.072, 6.188], [9.196, 7.953, 7.734], [1.437, 8.235, 7.659], [2.699, 9.046, 13.247], [5.049, 5.203, 13.141], [-0.049, 3.766, 18.616], [1.758, 0.702, 21.8], [0.006, 7.1, 22.224], [5.503, 8.97, 16.24], [1.762, 9.948, 20.216], [0.828, 5.275, 16.324], [5.259, 9.956, 20.212], [8.758, 0.703, 21.798], [5.259, 7.428, 20.413], [5.469, 3.201, 14.393], [5.258, 0.705, 21.796], [7.007, 6.055, 18.394], [9.593, 9.124, 16.318], [5.258, 2.178, 20.406], [8.866, 5.045, 18.174], [7.01, 8.542, 20.696], [7.009, 4.66, 22.169], [5.258, 5.955, 21.801], [0.01, 3.288, 20.698], [3.51, 4.659, 22.172], [5.319, 6.393, 16.582], [7.271, 2.292, 16.869], [1.793, 4.153, 15.002], [8.714, 3.825, 16.464], [3.789, 8.577, 18.487], [1.84, 8.043, 16.21], [3.472, 2.817, 14.664], [0.009, 4.658, 22.169], [8.759, 7.424, 20.403], [7.321, 4.209, 14.105], [7.012, 7.102, 22.223], [9.116, 8.642, 12.563], [7.01, 3.292, 20.695], [1.759, 7.421, 20.41], [8.961, 1.073, 17.032], [3.508, 8.54, 20.7], [0.036, 7.325, 16.346], [7.009, 9.91, 22.171], [0.007, 9.907, 22.166], [3.202, 5.876, 17.787], [1.759, 2.171, 20.408], [7.035, 3.554, 18.509], [3.818, 0.615, 17.143], [3.507, 7.101, 22.228], [6.939, 7.466, 17.006], [8.76, 2.174, 20.408], [8.461, 6.398, 16.177], [3.626, 3.542, 18.593], [3.609, 7.567, 16.848], [3.508, 3.291, 20.698], [2.707, 1.198, 15.748], [6.938, 8.796, 18.488], [1.815, 4.386, 18.109], [1.758, 5.951, 21.801], [5.258, 4.706, 20.214], [3.508, 1.851, 22.224], [3.51, 9.909, 22.173], [5.252, 4.791, 18.03], [7.008, 1.852, 22.221], [8.756, 9.951, 20.213], [0.077, 3.725, 14.081], [5.244, 10.064, 18.111], [8.76, 4.701, 20.212], [0.009, 1.849, 22.227], [10.124, 6.662, 18.176], [8.98, 4.872, 14.809], [1.916, 2.946, 16.607], [8.758, 5.954, 21.795], [3.333, 10.007, 14.454], [0.01, 8.537, 20.695], [1.761, 4.7, 20.217], [6.673, 4.545, 12.207], [2.904, 5.727, 14.513], [6.583, 0.973, 18.103], [8.261, 10.513, 18.495], [5.452, 10.224, 14.562], [9.352, 9.027, 10.452], [6.446, 10.48, 12.696], [8.422, 10.473, 12.825], [0.779, 0.681, 15.549], [7.593, 7.638, 11.724], [1.337, 3.907, 11.895], [6.169, 1.505, 15.158], [0.056, 1.698, 13.699], [5.674, 3.725, 16.331]]}, "run_times": ["melt and quench of 2 cells with the learned potential PET-MAD, 64 runs (158 atoms): 2,810 to 4,881 s each on 4 vCPUs (AMD EPYC, Intel Xeon).", "r²SCAN relaxation, 128 runs (158 atoms): 86 to 916 s each on 16 vCPUs (AMD EPYC, Intel Xeon).", "HSE06 single point, 4 runs (158 atoms): 367 to 1,049 s each on 16 vCPUs (AMD EPYC, Intel Xeon)."]}